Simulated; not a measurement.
{"formula": "SrZr4(AsO4)6", "space_group": "R-3", "property": "point defect", "of": {"defect": "Zr on Sr's site"}, "method": {"name": "r²SCAN supercell at one k-point, searched from several starting structures in PBEsol, corrected for its size, and set against HSE06's band edges", "program": "VASP 6.6.1, with our DFT code for the band edges and the permittivity, and pydefect 0.10.1 for the correction"}, "notes": ["Charges from +2 to −2 were calculated, in a supercell of 105 atoms whose images lie 9.6 Å apart. There, at one mean-value k-point, away from Γ, VASP relaxed 19 defect structures with PBEsol, and then, with r²SCAN, the best at each charge that the defect held. A relaxation stops, often at its first step in the second functional, once it is predicted to gain under 4 meV more in the first or 8 meV in the second, and that gain is counted. One that runs out of steps may have up to 50 meV left. The size correction (after Kumagai and Oba) uses a static permittivity of 9.4 to 12.5 by axis.", "Each charge's spin was chosen at a k-point that splits degenerate levels, and in PBEsol unless another came close there, so a higher one may be the true one. Only the nearest neighbours are listed, so longer bonds may be left out.", "The remaining notes are on the crystal's structure and ground state.", "The gap in r²SCAN is typically 20 to 30% too narrow, by our tests."], "caution": "Some of these results are doubtful; see the notes after them.", "structure": {"cell": {"a": 8.992, "c": 24.056}, "sites": [["Sr", "3a", 0, 0, 0], ["Zr", "6c", 0, 0, 0.1469], ["Zr", "6c", 0, 0, 0.3561], ["As", "18f", 0.0073, 0.287, 0.7477], ["O", "18f", 0.0131, 0.1811, 0.0862], ["O", "18f", 0.0019, 0.8111, 0.192], ["O", "18f", 0.0727, 0.2191, 0.4016], ["O", "18f", 0.0805, 0.216, 0.696]], "relaxed_in": "r²SCAN", "starting_structure": "a calculated one from the Materials Project"}, "values": {"stable_charges": null, "transition_levels": null, "formation_energy_with_fermi_level_at_valence_band_top_eV": null, "formation_energy_with_fermi_level_in_mid_gap_eV": null}, "ground_state": {"method": "r²SCAN", "program": "our DFT code", "energy_above_hull_meV_per_atom": 0, "magnetic_order": "none"}, "notes_on_the_results": {"notes": ["The band edges are HSE06's, by our DFT code, 6.4 eV apart. Aligned by the mean electrostatic potential, HSE06's valence-band top lies 0.81 eV below r²SCAN's, and its conduction-band bottom 0.44 eV above r²SCAN's, whose gap is 5.15 eV with the supercell's settings. Unless it is said below, a deep level stays put while those edges move, so its depth changes by that edge's shift.", "The defect's levels aren't settled, since at a charge of −2 a run didn't finish or didn't settle.", "The study goes on without counting those runs of the defect, so none of the numbers below is settled. As the Fermi level rises through the gap, the defect's charge goes from +2 to 0, then −2. (+2/0) lies 2.86 eV above the valence-band top and 3.54 eV below the conduction-band bottom. It takes more than one electron at once (negative U), and there the charge +1 lies 0.51 eV higher. (0/−2) lies 3.70 eV above the valence-band top and 2.70 eV below the conduction-band bottom. It takes more than one electron at once (negative U), and there the charge −1 lies 0.68 eV higher.", "At a charge of +2, it has 7 O at 2.16 to 2.42 Å, where Sr had 6 O at 2.60 Å (of which 1 O is now 3.68 Å away), and lies 1.0 Å off the site. At a charge of 0, it has 5 O at 1.84 to 2.26 Å, where Sr had 6 O at 2.60 Å (of which 3 O are now 3.19 to 3.80 Å away), and lies 1.6 Å off the site, and one O atom has moved 1.0 Å off its site. At a charge of −2, it has 5 O at 1.91 to 2.28 Å, where Sr had 6 O at 2.60 Å (of which 3 O are now 3.49 to 3.91 Å away), and lies 1.9 Å off the site, and 2 O atoms have moved 1.0 to 1.2 Å off their sites.", "Formation energy, not settled: 3.04 eV with the Fermi level in mid-gap (−2.67 eV at the valence-band top and −2.36 eV at the conduction-band bottom), under the conditions of growth that favour the defect most, with chemical potentials, counted from the elements at 0 K, of −8.01 eV for Zr and −6.40 eV for Sr, in equilibrium with solid Zr₂O(AsO₄)₂ (structure by analogy) and solid As₂O₃ from the Materials Project. Under the conditions that favour it least, it costs 0.73 eV more. Where the energy is below zero, the defect would form until it had moved the Fermi level.", "At a charge of −2 at least one starting structure didn't settle, or rearranged the whole cell, and is left out. Where Zr has a partly filled d or f shell, its levels are less sure, since r²SCAN misplaces such a shell."], "on_the_method": {"known_error": "This sort of defect wasn't checked systematically, but donors' levels deeper than 0.1 eV were 0.4 eV from measured ones on average, and anion vacancies' 0.6 eV; formation energies were 0.5 eV off for Schottky and Frenkel pairs, nearly all in halides, and a like calculation of neutral oxygen vacancies was 0.8 eV off."}}, "run_times": {"this_property": ["Our DFT code, r²SCAN single point (35 atoms, 16 k-points): 10 s on 4 vCPUs (AMD EPYC).", "Our DFT code, HSE06 single point with band energies (35 atoms, 16 k-points, bands at 2 k-points): 2.6 min on 16 vCPUs (AMD EPYC).", "Our DFT code, r²SCAN single point with band energies (35 atoms, 50 k-points, bands at 4 k-points): 12 s on 16 vCPUs (AMD EPYC).", "Our DFT code, r²SCAN DFPT Γ-point phonons, permittivity and Born charges with their ground state (35 atoms, 16 k-points, further k-points of its own for the field's response): 83 s on 16 vCPUs (AMD EPYC).", "pydefect, finite-size charge corrections, 18 runs: 2 to 4 s each on 4 vCPUs (AMD EPYC), summing to 47 s.", "Its runs, timed or not, include those on the perfect crystal, and any on an element, but not those behind its hull of competing phases."]}}